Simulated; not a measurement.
{"formula": "Zn15Ga", "space_group": "P-6m2", "property": "plasma frequency and Fermi velocity", "method": {"name": "r²SCAN", "program": "The DFT code and BoltzTraP2 26.3.1", "known_error": "In our tests on 28 metals, its plasma frequencies missed the measured ones by 13% in the median and were mostly too high, most of all in the magnets Fe and FeSn, at 1.7 and 2.6 times the measured."}, "notes": ["BoltzTraP2 interpolated the bands from 3276 irreducible k-points. The sums over the Fermi surface are at 300 K, without spin–orbit coupling. The plasma frequency is Drude's, unscreened. All electrons are taken to have one mean free path λ, which isn't calculated. Correlations that make electrons heavier are left out."], "caution": "The crystal's structure or ground state is in some doubt; see the notes after the results.", "values": {"plasma_frequency_eV": 7.61, "rms_fermi_velocity_1e5_m_per_s": 12.9, "resistivity_times_mean_free_path_1e-16_ohm_m2": 11.9, "lowest_plasma_frequency_eV": 7.08, "highest_plasma_frequency_eV": 8.58, "resistivity_times_mean_free_path_along_best_axis_1e-16_ohm_m2": 10.4, "resistivity_times_mean_free_path_along_worst_axis_1e-16_ohm_m2": 12.7}, "structure": {"cell": {"a": 5.202, "c": 10.078}, "sites": [["Zn", "1a", 0, 0, 0], ["Zn", "2h", "1/3", "2/3", 0.2563], ["Zn", "3j", 0.4994, 0.5006, 0], ["Zn", "3k", 0.5004, 0.4996, 0.5], ["Zn", "6n", 0.8331, 0.1669, 0.2444], ["Ga", "1b", 0, 0, 0.5]], "relaxed_in": "r²SCAN", "starting_structure": "a calculated one from the Alexandria database"}, "ground_state": {"method": "r²SCAN", "program": "dft", "energy_above_hull_meV_per_atom": 18, "magnetic_order": "none"}, "notes_on_the_results": {"notes": ["The plasma frequency is 7.08 eV in the ab plane and 8.58 along c, with a root mean square of 7.61. On their own k-mesh, these sums have 0.20 states per eV and atom at the Fermi level.", "The resistivity times λ is 12.7 × 10⁻¹⁶ Ω m² in the ab plane and 10.4 along c, with a harmonic mean of 11.9.", "The remaining notes are on the crystal's structure and ground state.", "Learned potentials relaxed some other structures of this formula and put them higher, and DFT didn't calculate them, so one may still be lower."]}, "run_times": {"this_property": ["r²SCAN single point with band energies, 12 runs (16 atoms, 256 k-points): from 11 s (bands at 36 k-points) to 1.8 min (bands at 1,638 k-points) on 16 vCPUs (AMD EPYC), summing to 11 min.", "BoltzTraP2, band interpolation and Boltzmann transport, 5 runs (16 atoms, 11 bands): from 29 s (84 irreducible k-points) to 38 s (180 irreducible k-points) on 4 vCPUs (AMD EPYC), summing to 2.8 min.", "BoltzTraP2, band interpolation and Boltzmann transport (16 atoms, 11 bands, 3,276 irreducible k-points): 86 s on 32 vCPUs (AMD EPYC).", "Together these used 3.9 vCPU-hours."]}}